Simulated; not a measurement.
{"formula": "Cu6Ge", "space_group": "R-3m", "property": "surface energy and work function", "of": {"face": "(1 1 -2 0)", "termination": "Cu6Ge, with Cu6Ge at 2.04 Å beneath it as cut"}, "method": {"name": "r²SCAN on a slab", "program": "dft", "known_error": "In our r²SCAN tests, work functions were 0.2 eV too low on average and up to 0.7 (37 faces of 16 crystals), and five elements' mean surface energies within 21% of measurement; compounds' are untested."}, "notes": ["The surface stress is rough: in our test on one face of a metal, it went from 0.8 to 1.9 N/m with the mesh and the thickness.", "The cut breaks 48.5 Cu–Cu (2.49 to 2.89 Å) and 19.4 Cu–Ge (2.50 to 2.91 Å) bonds per nm², for the two new faces together.", "The slab is bare and stoichiometric. A learned potential (PET-OMat) chose its cut and starting positions, from which r²SCAN relaxed it, with its middle held. A reconstruction may have been missed, and no other thickness was tried."], "structure": {"cell": {"a": 4.075, "c": 17.517}, "sites": [["Cu", "6c", 0, 0, 0.1434], ["Cu", "6c", 0, 0, 0.2855], ["Cu", "6c", 0, 0, 0.4311], ["Ge", "3a", 0, 0, 0]], "relaxed_in": "r²SCAN", "starting_structure": "a calculated one from the Alexandria database", "slab": {"atoms": 42, "thickness_A": 12.2, "surface_cell": {"a": 6.3, "b": 7.06, "gamma": 111.9}}}, "values": {"surface_energy_J_per_m2": 1.32, "work_function_eV": 4.86, "tensile_surface_stress_averaged_over_directions_N_per_m": 2.4, "outer_atoms_move_out_from_slab_middle_A": {"Cu": -0.07, "Ge": 0.27}}, "ground_state": {"method": "r²SCAN", "program": "dft", "energy_above_hull_meV_per_atom": 35, "magnetic_order": "none"}, "run_times": {"this_property": ["The learned potential PET-OMat, first guess at the structure, which DFT may not use (7 atoms): 10 s on 4 vCPUs (AMD EPYC).", "The learned potential PET-OMat, screening and relaxations of candidate slabs, 3 runs (at most 112 atoms): from 57 s (1 face) to 4.2 min (16 faces) on 16 vCPUs (Intel Xeon), summing to 6.3 min.", "r²SCAN relaxation in a fixed cell (42 atoms, 36 k-points, cell with vacuum, 4 steps): 73 s on 16 vCPUs (Intel Xeon 6975P-C).", "r²SCAN relaxation in a fixed cell (21 atoms, 81 k-points, cell with vacuum, 4 steps): 1.9 min on 4 vCPUs (Intel Xeon Platinum 8375C).", "r²SCAN relaxation in a fixed cell (42 atoms, 54 k-points, cell with vacuum, 5 steps): 5 s on one H100 GPU.", "r²SCAN single point, 7 runs: from 37 s (7 atoms, 2,304 k-points) to 9.4 min (42 atoms, 72 k-points, cell with vacuum) on 4 vCPUs (Intel Xeon), summing to 23 min.", "r²SCAN relaxation in a fixed cell (28 atoms, 81 k-points, cell with vacuum, 5 steps): 58 s on 16 vCPUs (AMD EPYC).", "r²SCAN single point (28 atoms, 196 k-points, cell with vacuum): 49 s on 16 vCPUs (AMD EPYC).", "Together these used 4.2 vCPU-hours and 5 s of an H100.", "These runs were for 4 cuts of its faces together."]}}